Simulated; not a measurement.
{"formula": "Sc2Fe2Si2C", "space_group": "C2/m", "property": "magnetic moments under pressure", "method": {"name": "r²SCAN, from cells of slightly less and more volume with the shape and atoms relaxed, at 0 K", "program": "dft", "known_error": "In our tests of r²SCAN on three strongly magnetic metals, the net moment's fall with pressure was within 12% of the measured one in two of them, but three times too small in YFe₂, and in 29 crystals whose d ln m/d ln V was 1 or more, another meta-GGA found no magnetic order in half, and typically differed by a factor of two in the rest."}, "caution": "The crystal's structure or ground state is in some doubt; see the notes after the results.", "values": {"log_moment_slope_with_log_volume": 12.3, "hydrostatic_bulk_modulus_GPa": 150}, "structure": {"cell": {"a": 10.14, "b": 3.766, "c": 6.38, "beta": 128.71}, "sites": [["Sc", "4i", 0.441, 0, 0.7111], ["Fe", "4i", 0.2044, 0, 0.1009], ["Si", "4i", 0.1537, 0, 0.6996], ["C", "2a", 0, 0, 0]], "relaxed_in": "r²SCAN", "starting_structure": "a calculated one, made by putting other elements into a structure from the Materials Project or the Crystallography Open Database and relaxing it with the learned potential PET-OMat"}, "ground_state": {"method": "r²SCAN", "program": "dft", "energy_above_hull_meV_per_atom": 0, "magnetic_order": "antiferromagnetic", "kind_of_order_is_decided_in_this_method": false}, "notes_on_the_results": {"notes": ["With 2% less and more volume (steps of 0.02 in ln V), and the shape and atoms relaxed, in the same magnetic order, the pressure changes by +3.16 and −2.84 GPa, which is a bulk modulus of 150 GPa. Each 1% of volume changes a by 0.35%, b by 0.26% and c by 0.44%, and the angles too.", "The integral of the spin density's size, which is 0.15 μB per atom, changes by −22.53% when squeezed and by +26.79% when stretched, so d ln m/d ln V is 12.33.", "The remaining notes are on the crystal's structure and ground state.", "The magnetic order is undecided, since the lowest states are too close to rank with confidence. DFT often gives a metal weak moments that the real one lacks, so this one's may not be real."]}, "run_times": {"this_property": ["r²SCAN relaxation in a fixed cell, 9 runs (14 atoms, 480 k-points, spin-polarised): from 30 s (1 step) to 72 s (4 steps) on 16 vCPUs (AMD EPYC), summing to 7.7 min."]}}